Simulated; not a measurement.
{"formula": "Ni2PtCu", "space_group": "I4/mmm", "property": "Bader charges", "method": {"name": "r²SCAN, with Bader's analysis of the density", "program": "our DFT code", "known_error": "In our tests on over 100 crystals, our DFT code's and VASP's mean charges of an element differed by 0.01 e in the median, and by about 0.3 e at most, in perchlorates, where our DFT code's match a calculation with all the electrons."}, "notes": ["A Bader charge is not an oxidation state: in a salt it's usually smaller, and in an alloy it also counts how the atoms share the space.", "Our own script averages the atoms' charges, and gives any maximum of the density on a bond between two like atoms of a non-metal or metalloid to those atoms.", "Electrons between the atoms, as in an electride, count as an atom's unless the density has a maximum there.", "The values leave out spin–orbit coupling.", "The remaining notes are on the crystal's structure and ground state.", "r²SCAN can give a metal moments that are too large, or that the real one lacks, and can choose the wrong order."], "structure": {"cell": {"a": 3.651, "c": 7.237}, "sites": [["Ni", "4d", 0, 0.5, 0.25], ["Pt", "2a", 0, 0, 0], ["Cu", "2b", 0, 0, 0.5]], "relaxed_in": "r²SCAN", "starting_structure": "a calculated one from the Alexandria database"}, "values": {"mean_charges_e": {"Ni": 0.22, "Pt": -0.66, "Cu": 0.22}, "mean_basin_volumes_Å3": {"Ni": 10.5, "Pt": 17.0, "Cu": 10.3}}, "ground_state": {"method": "r²SCAN", "program": "our DFT code", "energy_above_hull_meV_per_atom": 44, "magnetic_order": "ferromagnetic"}, "run_times": {"this_property": ["Our DFT code, r²SCAN single point with Bader charges (4 atoms, 4,800 k-points, spin-polarised): 93 s on 4 vCPUs (AMD EPYC)."]}}